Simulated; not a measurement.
{"formula": "MgNbOsAl", "space_group": "F-43m", "property": "lattice thermal conductivity", "of": {"temperature_K": 300}, "method": {"name": "the phonons' Boltzmann equation with three-phonon, four-phonon and isotope scattering, and wave-like tunnelling between branches, on forces from r²SCAN", "program": "The DFT code, phono3py 4.13 and FourPhonon 1.3, with our own scripts for the force constants", "known_error": "In our test of r²SCAN near 300 K on 44 crystals that are bonded in three dimensions, it lay typically 13% above single crystals' measured values and 50% above polycrystals', and one in ten was off by a factor of 2."}, "notes": ["The conductivity is a mean over directions, for the perfect lattice as it is at 0 K, whether or not that survives to this temperature.", "The force constants were fitted to the forces in 84 randomly displaced supercells, with Born charges found by perturbation theory with r²SCAN.", "The strongest bonds set the cubic forces' share, which says little of a loosely held atom.", "The carriers' medians are weighted by the heat that each mode carries, and that of the free path needn't be the product of the other two. These medians follow whichever modes still carry the heat, so more scattering can raise them.", "Branches are counted from the lowest at each wavevector.", "The phonons' mesh has 3,375 wavevectors, and a listed mode's share of the heat is that of all its equivalent wavevectors together. The modes nearest Γ also stand for the longer waves that the mesh misses, so their shares, and those of the lowest frequencies, depend on the mesh.", "Tunnelling between branches is in the conductivity, and is left out of the shares of the heat and of the medians.", "The grains' walls are taken to scatter every phonon.", "The crystal is taken as perfectly ordered, and any mixing of its elements on one kind of site, as in a solid solution, would usually lower the conductivity, and greatly if their masses differ widely.", "Wavevectors q are in the reciprocal axes of the conventional cell.", "The values leave out spin–orbit coupling.", "The remaining notes are on the crystal's structure and ground state.", "In an intermetallic compound, boride, carbide or silicide of a transition metal, the gap in r²SCAN can be too wide as well as too narrow."], "values": {"conductivity_W_per_m_K": 14, "isotopically_pure_conductivity_W_per_m_K": 14, "conductivity_in_100_nm_grains_W_per_m_K": 8.7, "frequency_below_which_heat_is_carried_in_100_nm_grains_cm-1": {"50%": 95, "90%": 209}, "percent_of_heat_by_the_lowest_three_branches_in_100_nm_grains": 86, "lattice_thermal_diffusivity_mm2_per_s": 5.8, "isochoric_heat_capacity_MJ_per_m3_K": 2.38, "heat_carriers": {"median_free_path_nm": 45, "median_speed_km_per_s": 2.8, "median_lifetime_ps": 14, "percent_of_heat_capacity_that_carries_half_the_heat": 2.6}, "frequency_below_which_heat_is_carried_cm-1": {"50%": 80, "90%": 150}, "percent_of_heat_by_frequency_cm-1": {"0 to 25": 6, "25 to 50": 19, "50 to 75": 21, "75 to 100": 21, "100 to 125": 18, "125 to 150": 5, "150 to 175": 3, "175 to 200": 0, "200 to 225": 1, "225 to 250": 2, "over 250": 3}, "percent_of_heat_by_branch": {"1": 38, "2": 26, "3": 27, "4": 1, "5": 2, "6": 1, "7 to 12": 5}, "modes_that_carry_the_most_heat": [{"branch": 3, "at": "q = (1/15, 1/15, 1/15)", "equivalent_wavevectors": 8, "frequency_cm-1": 38, "speed_km_per_s": 6.0, "lifetime_ps": 47, "percent_of_heat": 3.5}, {"branch": 3, "at": "q = (2/15, 0, 0)", "equivalent_wavevectors": 6, "frequency_cm-1": 36, "speed_km_per_s": 5.0, "lifetime_ps": 90, "percent_of_heat": 3.3}, {"branch": 3, "at": "q = (1/5, 1/15, 1/15)", "equivalent_wavevectors": 24, "frequency_cm-1": 65, "speed_km_per_s": 5.3, "lifetime_ps": 23, "percent_of_heat": 2.9}, {"branch": 2, "at": "q = (1/15, 1/15, 1/15)", "equivalent_wavevectors": 8, "frequency_cm-1": 17, "speed_km_per_s": 2.8, "lifetime_ps": 150, "percent_of_heat": 2.5}, {"branch": 1, "at": "q = (1/15, 1/15, 1/15)", "equivalent_wavevectors": 8, "frequency_cm-1": 17, "speed_km_per_s": 2.8, "lifetime_ps": 150, "percent_of_heat": 2.5}, {"branch": 1, "at": "q = (1/5, 1/15, 1/15)", "equivalent_wavevectors": 24, "frequency_cm-1": 35, "speed_km_per_s": 3.5, "lifetime_ps": 43, "percent_of_heat": 2.3}, {"branch": 2, "at": "q = (2/15, 0, 0)", "equivalent_wavevectors": 6, "frequency_cm-1": 26, "speed_km_per_s": 3.6, "lifetime_ps": 86, "percent_of_heat": 1.7}, {"branch": 1, "at": "q = (2/15, 0, 0)", "equivalent_wavevectors": 6, "frequency_cm-1": 26, "speed_km_per_s": 3.6, "lifetime_ps": 86, "percent_of_heat": 1.7}], "heat_capacity_weighted_anharmonic_linewidth_percent_of_frequency": 0.61, "cubic_forces_at_classical_thermal_displacements_percent_of_harmonic": 10, "four_phonon_percent_of_heat_carrying_phonons_scattering": 3, "tunnelling_percent_of_conductivity": 2}, "structure": {"cell": {"a": 6.285}, "sites": [["Mg", "4a", 0, 0, 0], ["Nb", "4c", 0.25, 0.25, 0.25], ["Os", "4b", 0.5, 0.5, 0.5], ["Al", "4d", 0.75, 0.75, 0.75]], "relaxed_in": "r²SCAN", "starting_structure": "a calculated one from the Open Quantum Materials Database"}, "ground_state": {"method": "r²SCAN", "program": "dft", "energy_above_hull_meV_per_atom": 6, "magnetic_order": "none"}, "notes_on_the_results": {"notes": ["The conductivity would be 3% higher without four-phonon scattering, and unchanged in the relaxation-time approximation.", "Our own correction for the longest sound waves, which phono3py's mesh samples poorly, gives 8% of the conductivity.", "By the fitted force constants, the lowest optical mode at Γ is 169 cm⁻¹, with 42% of its kinetic energy on Os, 39% on Nb and 15% on Mg; and the lowest mode of the waves that double the cell, at L, is 106 cm⁻¹, moving the atoms mostly across the wavevector, with 90% of its kinetic energy on Os. A mode can be low because its atoms are heavy, so these shares needn't show which atom is held most loosely.", "A separate calculation of its harmonic spectrum, by frozen waves, found no imaginary mode at its own wavevectors."]}, "run_times": {"this_property": ["Drawing of randomly displaced supercells: 1 s on 4 vCPUs (Intel Xeon).", "r²SCAN single point, 84 runs: from 14 s (16 atoms, 24 k-points) to 72 s (32 atoms, 18 k-points) on 4 vCPUs (Intel Xeon), summing to 46 min.", "r²SCAN single point, 4 runs (32 atoms): from 7 s to 18 s (both of those: 24 k-points) on 16 vCPUs, summing to 54 s.", "r²SCAN DFPT permittivity and Born charges with their ground state (4 atoms, 7×7×7 k-mesh, further k-points of its own for the field's response): 24 s on 4 vCPUs (Intel Xeon).", "phono3py and FourPhonon, phonon Boltzmann transport with three-phonon scattering and randomly sampled four-phonon processes, after a fit of force constants to given forces (4 atoms, 3,375 three-phonon q-points): 70 s on 16 vCPUs (Intel Xeon).", "Together these used 3.7 vCPU-hours."]}}